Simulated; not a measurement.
{"formula": "SrCoF6", "space_group": "R-3", "property": "effective masses", "method": {"name": "r²SCAN+U without spin–orbit coupling or phonons, as the bare bands' conductivity masses, averaged over each edge's carriers at 300 K", "program": "The DFT code and BoltzTraP2 26.3.1"}, "notes": ["A carrier's mass is the harmonic mean over directions.", "The distance to the next band is the least at one k-point, among the states within 0.1 eV of the edge.", "A density-of-states mass is that of one band with both spins which would hold as many carriers.", "The moments are held in their order, which a real crystal may have lost at 300 K. Another order, even of nearly the same energy, can halve or double a heavy mass.", "These masses can depend strongly on the U, and with the same U two codes differed by a quarter in one of our tests. Real carriers in such a crystal may hop as small polarons, which are left out.", "Coordinates of k are in the reciprocal axes of the conventional cell.", "The remaining notes are on the crystal's structure and ground state.", "In our tests on five chlorides and bromides, the gap in r²SCAN with a U was up to 1.5 eV too narrow. We have tested no fluoride, whose gap may be several eV too narrow.", "r²SCAN+U can choose the wrong magnetic order, or give one to a crystal that really has none."], "caution": "Some of these results are doubtful; see the notes after them.", "values": {"electron_mass_mₑ": 10, "electron_masses_by_direction_mₑ": {"in the ab plane": 9.9, "along c": 11}, "electron_density_of_states_mass_mₑ": 4.6, "effective_density_of_conduction_states_at_300_K_per_cm3": 2.4e+20, "conduction_bottom_at": "Γ", "distance_to_the_next_conduction_band_of_its_spin_eV": 1.2, "distance_to_the_conduction_bottom_of_the_other_spin_eV": 0.56, "hole_mass_mₑ": 6.3, "hole_masses_by_direction_mₑ": {"in the ab plane": 5.0, "along c": 13}, "hole_density_of_states_mass_mₑ": 7.8, "effective_density_of_valence_states_at_300_K_per_cm3": 5.5e+20, "valence_top_at": "zone-boundary point k = (0.5, 0, 0.5)", "distance_to_the_next_valence_band_of_its_spin_eV": 0.04, "distance_to_the_valence_top_of_the_other_spin_eV": 0.41}, "structure": {"cell": {"a": 5.166, "c": 14.229}, "sites": [["Sr", "3a", 0, 0, 0], ["Co", "3b", 0, 0, 0.5], ["F", "18f", 0.0287, 0.4145, 0.0944]], "relaxed_in": "r²SCAN+U (U = 2.3 eV on Co)", "starting_structure": "a calculated one from the Open Quantum Materials Database"}, "ground_state": {"method": "r²SCAN+U", "program": "dft", "energy_above_hull_meV_per_atom": 38, "magnetic_order": "ferromagnetic", "kind_of_order_is_decided_in_this_method": false}, "notes_on_the_results": {"notes": ["The gap of these bands, 2.11 eV, is well under HSE06's, 3.72, but HSE06 can overstate the gaps of such compounds, so either may be the nearer.", "The remaining notes are on the crystal's structure and ground state.", "The crystal lies 38 meV per atom above another structure of this formula, one built by analogy with a form of SrNiF₆, in space group R-3m.", "The magnetic order is undecided, since the lowest states are too close to rank with confidence.", "The gap depends on the order: in r²SCAN+U and on the same k-points, another state, with opposed spins and no net moment, has a gap that is 0.15 eV wider."], "on_the_method": {"known_error": "We have no test on magnets or on bands as narrow as its electrons' and holes', whose masses depend strongly on the functional and the U, and whose real carriers often hop as small polarons."}}, "run_times": {"this_property": ["r²SCAN+U single point with band energies, 5 runs (8 atoms, 8×8×8 k-mesh, spin-polarised): from 8 s (bands at 78 k-points) to 17 s (bands at 320 k-points) on 16 vCPUs (AMD EPYC), summing to 57 s.", "BoltzTraP2, band interpolation and Boltzmann transport (8 atoms, 4 bands, 367 irreducible k-points): 7 s on 4 vCPUs (Intel Xeon).", "Together these used 16 vCPU-minutes."]}}